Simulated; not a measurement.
{"formula": "Ag2MgInF7", "space_group": "Imma", "property": "Raman spectrum", "method": {"name": "harmonic modes at Γ, from force constants, Born charges and Raman tensors by perturbation theory in r²SCAN, with Placzek's formula for a powder's areas at 532 nm and 300 K, off resonance", "program": "The DFT code, with our own scripts for the modes, their symmetries and their areas", "known_error": "In our tests on 40 insulators, half of 110 measured Raman lines were met within 1.4%, and nine in ten within 7%; the line of largest area was the one that is measured strongest in 8 of 10 crystals (whose spectra we took from memory), and no efficiency was set against a measured one."}, "notes": ["Strongest means of largest area. Widths aren't calculated, and a narrow line may stand taller.", "Only a few kinds of bond are examined in naming a mode's motion, so it may also stretch others.", "Wavevectors q are in the reciprocal axes of the conventional cell. After ≡ comes the shortest equivalent one.", "The remaining notes are on the crystal's structure and ground state.", "r²SCAN puts Cu's and Ag's filled d levels too high, so such a compound's gap is typically 1 to 2 eV too narrow, and can close."], "caution": "Some of these results are doubtful; see the notes after them.", "values": {"lines_allowed_by_symmetry": 21, "strongest_line_cm-1": 534, "strongest_line_percent_of_area": 45, "strongest_line_efficiency_1e-9_per_cm_per_sr": 32, "total_efficiency_1e-9_per_cm_per_sr": 70, "lines": [{"frequency_cm-1": 36, "symmetry": "B1g", "area_percent_of_strongest": null, "kinetic_energy_and_motion": "F 100%"}, {"frequency_cm-1": 84, "symmetry": "B3g", "area_percent_of_strongest": 12, "kinetic_energy_and_motion": "F 100%"}, {"frequency_cm-1": 120, "symmetry": "B3g", "area_percent_of_strongest": 1, "kinetic_energy_and_motion": "F 100%"}, {"frequency_cm-1": 155, "symmetry": "B1g", "area_percent_of_strongest": 9, "kinetic_energy_and_motion": "F 100%"}, {"frequency_cm-1": 156, "symmetry": "B2g", "area_percent_of_strongest": "<1", "kinetic_energy_and_motion": "F 100%"}, {"frequency_cm-1": 158, "symmetry": "Ag", "area_percent_of_strongest": 6, "kinetic_energy_and_motion": "F 100%"}, {"frequency_cm-1": 165, "symmetry": "Ag", "area_percent_of_strongest": 11, "kinetic_energy_and_motion": "F 100%"}, {"frequency_cm-1": 187, "symmetry": "B3g", "area_percent_of_strongest": 3, "kinetic_energy_and_motion": "F 100%"}, {"frequency_cm-1": 201, "symmetry": "B1g", "area_percent_of_strongest": "<1", "kinetic_energy_and_motion": "F 100%"}, {"frequency_cm-1": 204, "symmetry": "B2g", "area_percent_of_strongest": "<1", "kinetic_energy_and_motion": "F 100%"}, {"frequency_cm-1": 270, "symmetry": "Ag", "area_percent_of_strongest": 15, "kinetic_energy_and_motion": "F 100%"}, {"frequency_cm-1": 271, "symmetry": "B2g", "area_percent_of_strongest": 5, "kinetic_energy_and_motion": "F 100%"}, {"frequency_cm-1": 295, "symmetry": "B3g", "area_percent_of_strongest": 2, "kinetic_energy_and_motion": "F 100%"}, {"frequency_cm-1": 299, "symmetry": "Ag", "area_percent_of_strongest": 13, "kinetic_energy_and_motion": "F 100%"}, {"frequency_cm-1": 369, "symmetry": "B3g", "area_percent_of_strongest": 5, "kinetic_energy_and_motion": "F 100%"}, {"frequency_cm-1": 388, "symmetry": "Ag", "area_percent_of_strongest": 37, "kinetic_energy_and_motion": "F 100%"}, {"frequency_cm-1": 402, "symmetry": "B2g", "area_percent_of_strongest": "<1", "kinetic_energy_and_motion": "F 100%; stretches Mg–F"}, {"frequency_cm-1": 406, "symmetry": "B1g", "area_percent_of_strongest": "<1", "kinetic_energy_and_motion": "F 100%"}, {"frequency_cm-1": 515, "symmetry": "B3g", "area_percent_of_strongest": "<1", "kinetic_energy_and_motion": "F 100%"}, {"frequency_cm-1": 520, "symmetry": "B2g", "area_percent_of_strongest": "<1", "kinetic_energy_and_motion": "F 100%; stretches Mg–F"}, {"frequency_cm-1": 534, "symmetry": "Ag", "area_percent_of_strongest": 100, "kinetic_energy_and_motion": "F 100%"}], "optical_modes_by_where_symmetry_allows_them": {"Raman": "6Ag + 4B1g + 5B2g + 6B3g", "infrared": "13B1u + 11B2u + 10B3u", "neither Raman nor infrared": "8Au"}, "mean_electronic_permittivity": 2.48}, "structure": {"cell": {"a": 7.466, "b": 10.582, "c": 7.803}, "sites": [["Ag", "4a", 0, 0, 0], ["Ag", "4c", 0.25, 0.25, 0.25], ["Mg", "4d", 0.25, 0.25, 0.75], ["In", "4b", 0, 0, 0.5], ["F", "4e", 0, 0.25, 0.8153], ["F", "8h", 0, 0.1012, 0.269], ["F", "16j", 0.2073, 0.1191, 0.5709]], "relaxed_in": "r²SCAN", "starting_structure": "a calculated one from the Materials Cloud three-dimensional crystals database, as copied in the data set Massive Atomic Diversity"}, "ground_state": {"method": "r²SCAN", "program": "dft", "energy_above_hull_meV_per_atom": 9, "magnetic_order": "none"}, "notes_on_the_results": {"notes": ["Its lines under 50 cm⁻¹ aren't counted among the strongest, in the shares or in the efficiencies. They lie close to the laser's own line, and their areas go nearly as the inverse square of an unsure frequency. As calculated, and in percent of the strongest line above 50 cm⁻¹, the area is 1 at 36 cm⁻¹.", "In the vibration at 534 cm⁻¹, with the largest move of an atom taken as 0.1 Å, the first-order changes of length include 0.00 to +0.09 Å for Mg–F (1.93 to 1.99 Å long, and changing most at 1.99), −0.10 to −0.04 Å for In–F (2.07 to 2.10 Å long, and changing most at 2.07) and 0.00 to +0.03 Å for Ag–F (2.36 to 2.58 Å long, and changing most at 2.36).", "For the three strongest lines above 50 cm⁻¹, the sites with at least 15% of the kinetic energy are: F3 (91%) in the Ag line at 534 cm⁻¹; F2 (78%) and F3 (21%) in the Ag line at 388 cm⁻¹; F2 (53%) and F3 (39%) in the Ag line at 270 cm⁻¹. An element's sites are numbered in the structure's order.", "With a least direct gap of only 1.91 eV in r²SCAN, the Raman strengths are rough, and in our test a gap of 1.2 eV gave ZnO the wrong strongest line. They grow fast as a gap narrows, so any error in the gap shows in them, and a laser of 2.33 eV that is near the real gap, or above it, gives other strengths, by resonance.", "The lowest frequency is too near zero to tell whether the crystal would distort, since for such a vibration a real one under 20 cm⁻¹ can't be told from an imaginary one.", "An imaginary mode, B1u at 14i cm⁻¹, isn't Raman-active, and so isn't among the lines.", "Its harmonic spectrum, by frozen waves, has a mode of 40i cm⁻¹ at the zone-boundary point q = (0, 0, 1) ≡ (0, 1, 0), so the crystal may distort at 0 K, and all of this is for the undistorted structure."]}, "run_times": {"this_property": ["r²SCAN DFPT Γ-point phonons, permittivity and Born charges with their ground state (22 atoms, 48 k-points, further k-points of its own for the field's response): 1.9 min on 16 vCPUs (AMD EPYC).", "r²SCAN DFPT Raman tensors and χ⁽²⁾ with their ground state (22 atoms, 3×3×3 k-mesh, 4×4×4 k-mesh for the density and further k-points of its own for the field's response): 3.0 min on 16 vCPUs (AMD EPYC).", "Together these used 80 vCPU-minutes."]}}